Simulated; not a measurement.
{"formula": "Y2O2Te", "space_group": "I4/mmm", "property": "elastic stiffness", "method": {"name": "r²SCAN, from the stresses under strains of about 1% with the atoms relaxed, at 0 K", "program": "dft", "known_error": "In our tests of r²SCAN on semiconductors and insulators without moments, the bulk modulus was typically 6% from the measured one (167 crystals), and the shear modulus 4%, mostly too high (57)."}, "notes": ["The constants are the independent ones, in Voigt's notation, with x along a and y in the plane of a and b.", "The first three moduli are a polycrystal's, as Hill's means of Reuss's and Voigt's bounds, and they give the sound speeds and the Debye temperature. The hydrostatic bulk modulus is a single crystal's, in the limit of zero pressure. The minimum conductivity is Cahill's estimate of what vibrations alone would carry in the same solid fully disordered, at high temperature, and isn't the crystal's.", "An elastically stable crystal can still have unstable vibrations.", "The values leave out spin–orbit coupling.", "The remaining notes are on the crystal's structure and ground state.", "The gap in r²SCAN is typically 20 to 30% too narrow, by our tests."], "structure": {"cell": {"a": 3.924, "c": 12.464}, "sites": [["Y", "4e", 0, 0, 0.3367], ["O", "4d", 0, 0.5, 0.25], ["Te", "2a", 0, 0, 0]], "relaxed_in": "r²SCAN", "starting_structure": "a calculated one from the Materials Project"}, "values": {"bulk_modulus_GPa": 85.7, "shear_modulus_GPa": 42.5, "young_modulus_GPa": 109, "poisson_ratio": 0.29, "elastically_stable": true, "elastic_constants_GPa": {"C11": 198, "C12": 45.1, "C13": 40.9, "C33": 135, "C44": 21.7, "C66": 65.9}, "density_g_per_cm3": 5.84, "hydrostatic_bulk_modulus_GPa": 84.3, "bulk_modulus_bounds_GPa": [84.3, 87.2], "shear_modulus_bounds_GPa": [36.2, 48.8], "universal_anisotropy_index": 1.8, "bulk_over_shear_modulus": 2.02, "young_moduli_along_x_y_z_GPa": [180, 180, 121], "linear_compressibilities_along_x_y_z_per_TPa": [3.19, 3.19, 5.48], "longitudinal_sound_speed_km_per_s": 4.94, "transverse_sound_speed_km_per_s": 2.7, "mean_sound_speed_km_per_s": 3.01, "debye_temperature_K": 335, "minimum_lattice_thermal_conductivity_W_per_m_K": 0.8}, "ground_state": {"method": "r²SCAN", "program": "dft", "energy_above_hull_meV_per_atom": 0, "magnetic_order": "none"}, "run_times": {"this_property": ["r²SCAN relaxation in a fixed cell for the elastic constants, 5 runs (5 atoms, 243 k-points): from 6 s to 18 s (both of those: 3 steps) on 4 vCPUs, summing to 54 s."]}}